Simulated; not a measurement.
{"film": "Ir", "face": "Ir(111)", "precursor": "Ir(MeCp)(cod)", "co_reactants": ["H2"], "abbreviations": {"MeCpH": "1-methylcyclopentadiene, C6H8", "MeCp": "methylcyclopentadienyl, C6H7", "cod": "1,5-cyclooctadiene, C8H12"}, "about": "A calculated cycle of thermal atomic layer deposition (ALD), in growth on one face of the film itself, so it says nothing of nucleation on another material. Its values are calculated, and use a measurement only where they say so. The precursor and the process may never have been tried, and volatility wasn't calculated. * marks an adsorbed species, (g) a gas and (s) a solid. Formulas show which atoms are joined, and no multiple bonds.", "caveat": "In rev-vdW-DF2's tests of this slab with Cl, CO and an adatom, a finer k-mesh than the energies' moved an energy of adsorption by up to 0.02 eV (1.0%), a wider cell (where the site was the same) by 0.05 eV (2.3%), and more held layers by 0.06 eV (2.9%), where the percentages are of those energies' mean size.", "series": ["Thermal ALD on Ir(111) with H2, in which the metal's precursor changes", "Thermal ALD on Ir(111) from Ir(MeCp)(cod), in which the co-reactant changes", "Thermal ALD from Ir(MeCp)(cod) and H2, in which the film or its face changes"], "conditions": "Ir(MeCp)(cod) at 10 Pa for 2 s, then H2 at 100 Pa for 10 s, each followed by 5 s in vacuum.", "method": {"slab": "The slab was cut from the crystal at rev-vdW-DF2's lattice (a = 3.859 Å), and is 11.1 Å thick, with its lowest 67% of atoms held.", "dft": "Plane-wave PAW DFT in our DFT code. Each adsorbed fragment and each step was calculated alone on a slab about 11 to 14 Å wide. Learned potentials proposed poses and paths, and rev-vdW-DF2 gave the structures and the adsorbates' harmonic vibrations. r²SCAN+rVV10, optB88-vdW and RPBE are single points on those. optB88-vdW is close kin to rev-vdW-DF2, so their agreement shows little. RPBE has no dispersion, and can leave a molecule unbound on those structures, which acts as a false barrier to its landing, so its kinetics means little for bulky precursors.", "network": "The steps were listed by rule: the loss of each ligand, the scissions of small fragments, chosen transfers of H and of ligands, and the ways to volatile products. A step outside that list may be faster. A metal complex or silane that any of our cycles doses is taken only in the pose in which it lands, even where a step makes it on the face. Some have a form that is lower by 0.2 to about 2 eV, so such a step can be far too slow. A larger ligand breaks down only by the one or two routes that a rough search with the learned potential PET-MAD found easiest, and takes H in one order. That choice matters: for one Ru precursor, adding other cycles' carbon fragments cut the growth 7 to 600 times, and the precursor's own deposition thousands of times.", "rates": "Harmonic transition-state theory, on the adsorbates' own modes less a saddle's lowest, with those under 50 cm⁻¹ raised to that, and ideal gases with their full entropy. There's no tunnelling, and equivalent paths count once. Diffusion and a molecule's landing in its adsorbed state are assumed to have no barrier. An atom joins or leaves a solid, with no barrier, as a bare adatom. On a flat face a lone one usually lies well above the solid, so the last ligand may leave more easily at a real step or island. A metal atom can also do so with one of the face's O, as at a kink, and in a further run with one halogen. Either can give etching, which may or may not be real. Where DFT's layers of a compound film's own elements, or of Al or Zn, gather into islands, atoms also pass straight between those and the solids, which can speed etching as well as growth, though a step's values are a lone adatom's. Other atoms first have to leave theirs.", "simulation": "Our own mean-field rate equations, with 15 sites a nm² and nothing fitted to measurements, ran from the clean face for up to 100 cycles. Residues can go on building up for thousands, so even a growth that isn't marked as still changing may later fall, or stop. By-products never return, one with a metal, Si or B but no C or H leaves no faster than its vapour pressure in that functional allows (where it isn't also a reactant, and the calculated solids and 100 Pa of O2 can make it up; RPBE's is often many powers of ten above the others', and can give false etching), and the face keeps its structure. In a cycle, residues stay on top and block the face, and a solid that their chemical potentials favour is only noted. The precursor was also run by itself, on the steps that all its cycles on this face share, and once more with its metal's carbides, nitrides, oxides and phosphides free to grow and one atomic layer of the film within reach. Any carbon of its own can also become graphite, with no barrier, in a third such run, and in no other. In those three its own O, and its N except on a nitride, are crowded as its other fragments are. No other solid has a surface of its own, so the model can miss the growth of an oxide that ends a real window. The cycles ended sooner only where they repeated exactly, or were very slow to integrate. Any others are marked as still changing if their deposit varied by over 5% plus 0.005 atoms a nm² in the last 30, unless they swing. A swing's mean can depend on the time steps. Bare foreign adatoms that are under 1e-20 a site name no solid, unless the face also holds islands of them, or bare carbon chains.", "crowding": "A fragment's binding weakens as in DFT's layers of it, or of one with the same two or more atoms other than H, and steeply beyond the densest, which a small cell can make too sharp for a large ligand. Any other, and NH3, is raised by the layer's spreading pressure times its van der Waals footprint, and if it's volatile by at most its binding. Any attraction in DFT's layers is left out, unless single atoms gather into islands. A gas with a calculated vapour pressure counts as volatile above 1e-4 Pa, a sharp switch that can itself start or stop the growth. Only this cycle's own layers lend their curves, so another cycle on this face may crowd the same fragment differently. A molecule that may lie on top of the layer takes almost no room, so one that evaporates slowly can pile up past a layer. A metal complex's saddle is raised as its reactants are, and any other by the mean of its two sides. There are no hydrogen bonds between unlike species, so NH3 and H2O are hindered too much. In 5678 of our rev-vdW-DF2 calculations of a fragment or a saddle in a layer of another, made after this rule was chosen, the mean rise was 0.52 eV, and 0.80 eV by this rule, whose mean error was 0.50 eV (77% of the rises' mean size). 40% of those layers were of O, CO, Cl or F, and 75% on pure metals. A full layer can jam, since a step's products need their whole size in it, which can give a false lack of growth. Growth can be very sensitive to those sizes: making one residue 7% smaller cut one cycle's a hundredfold, and giving fragments that differ only in H their own sizes, in place of one, moved some onsets by over 200 K, in several functionals alike. The model also assumes that H crowds only H, that bare metal atoms crowd only each other, that a co-reactant's own O, N, halogen, Si, B, Al or Zn species crowd only each other (but for O beside a halide or oxide precursor), and that all the rest crowd each other. In DFT's layers those groups do crowd each other. The assumption stands in for a real layer's defects and for reactions on top of it, so the groups' amounts can add up to more than a real face holds. One further run has a single group. Where a layer was calculated in two cells, and its lone fragment binds more strongly in the wider one than in the narrower, that gain counts as part of the crowding here, also for the fragments that take its curve, and so isn't in the printed steps."}, "checks_against_measurements": ["This model missed our pass mark against published processes (70% of each outcome right, and temperatures within 50 K, better than guessing their median and 75% in order). So did an earlier version, whose cases guided its changes. It ran at its own doses, on flat faces, and is fitted to no case, but wasn't built blind to any. Growth counted, self-limited or not, at any temperature that the paper tried, unless one foreign solid stayed favoured. The figures are rev-vdW-DF2's. Its new cases are too few for a pass. Of 6 processes that grew the metal, it grew it in 3, but all of those are just old cases with one more dose. In 6 that grew an oxide or a nitride, it grew no metal, but nothing else either. For 7 precursors, its temperatures of decomposition were a mean 219 K from the published ones (42% of the absolute temperature; +162 K with its sign), or 120 K (23%; +40 K) if their carbon can become graphite, against 85 K for guessing their median. Many of the published ones are only upper bounds, and one is disputed. On the old cases, which are no test of the changes, it grew the metal in 19 of the 24 that did (RPBE in 4, and rev-vdW-DF2 in 2 if every adsorbate crowds every other), and wrongly in 3 of the 11 that didn't. It was off by 78 K (16%; +58 K) in 18 lowest reported temperatures of growth, against 47 K for guessing, and by 267 K (50%; +255 K) in 8 of decomposition, or 126 K (24%; +37 K) with graphite, against 86 K. Temperatures outside 50 to 650 °C count as those ends, and without graphite 9 of the 15 precursors didn't decompose below 650 °C. Most of the processes that grew the metal burn the ligands of Ru, Rh or Ir, and none confirms the model's growth from a chloride, or of a silicide or an aluminide.", "Against the tabulated enthalpies of 26 whole reactions of 12 precursors (halides, carbonyls and RuO₄), for each molecule of precursor, the mean absolute error was 1.57 eV (47% of the mean size) in rev-vdW-DF2, 1.59 (47%) in r²SCAN+rVV10, 1.94 (57%) in optB88-vdW and 1.76 (52%) in RPBE. Every one was too far uphill in every method, so the methods' spread doesn't show this error. VASP repeated three of them in all but RPBE, and was a further 0.05 to 0.36 eV uphill (2% to 13% of the error). In rev-vdW-DF2, 93 differences between them of over 0.3 eV (5.1 on average) were 15% off, and 95% had the right sign. So rev-vdW-DF2 missed our pass mark (0.5 eV and 15%). For 3 that burn two precursors' ligands, the mean absolute error was 5.53 eV (8.9% of the mean size) in rev-vdW-DF2, 4.46 (7.1%) in r²SCAN+rVV10, 5.67 (9.1%) in optB88-vdW and 4.88 (7.8%) in RPBE. So rev-vdW-DF2 missed our pass mark (the same).", "Against 15 barriers of small molecules on Ru, Rh, Ir and NiAl, derived from measurements (three are those of functionals that match molecular beams, one of them RPBE), the mean absolute error was 0.41 eV (46% of the mean size) in rev-vdW-DF2, 0.50 (55%) in r²SCAN+rVV10, 0.35 (39%) in optB88-vdW and 0.16 (18%) in RPBE. On average rev-vdW-DF2 put the 7 from the gas 0.56 eV (77%) too low, the 5 splittings on the surface 0.29 eV (31%) too low and the 3 recombinations 0.28 eV (22%) too high. In rev-vdW-DF2, 29 differences between them of over 0.2 eV (0.87 on average) were 58% off, and 86% had the right sign. So rev-vdW-DF2 missed our pass mark (0.2 eV and 25%, with differences under 50% off and 85% right in sign). RPBE met it. Trends between faces are barely tested. No measured case had a halogen, a precursor or a large ligand, or was on Mo or a silicide.", "Against 9 binding energies of H, O and small molecules on Ru, Rh and Ir, derived from measurements, the mean absolute error was 0.33 eV (29% of the mean size) in rev-vdW-DF2, 0.49 (43%) in r²SCAN+rVV10, 0.33 (29%) in optB88-vdW and 0.29 (25%) in RPBE. In rev-vdW-DF2, all of them were too strong. RPBE's error is mostly that of NH₃ and two alkanes, which it binds too weakly or not at all. In rev-vdW-DF2, 7 differences between them of over 0.2 eV (0.61 on average) were 25% off, and 100% had the right sign. So rev-vdW-DF2 missed our pass mark (0.2 eV and 25%, with differences under 50% off and 85% right in sign). Trends between faces are barely tested. No measured case had a halogen, a precursor or a large ligand, or was on Mo or a compound."], "this_network": {"fragments": 69, "steps": {"with a saddle": 84, "with no saddle on their lowest proposed path": 1, "with an estimated top": 3}, "layers": 8}, "how_steps_are_given": "Each functional's list is the reaction energy and the barrier (electronic, in eV), and log10 of the rate constant per second at 200, 300 and 400 °C. All are for the bare face, and count from reactants that lie apart, so crowding changes them. A rate is the constant times each reactant's coverage, and a landing's is for one site at its dose's pressure. The bonds and the prefactor are rev-vdW-DF2's, and the prefactor goes with the electronic barrier at 300 °C. The lists of fastest steps rank only scissions, chosen transfers and desorption, and not additions or most other reverse steps, which may be faster.", "cycle": {"simulation": "rev-vdW-DF2's at 400 °C", "outcome": "self-limited growth, with solid C favoured", "its last cycle's balance for each Ir atom, to two figures, without traces but with side reactions, which an endless supply of gas can make huge": "Ir(MeCp)(cod)(g) + 16 H2(g) → Ir(s) + 1.1 C2H4(g) + 12 CH4(g)", "route": "One closed route along that cycle's net flows, for one unit of Ir. Others run beside it, so its net reaction needn't be the balance.", "net": {"reaction": "Ir(MeCp)(cod)(g) + 37/2 H2(g) → Ir(s) + 14 CH4(g)", "electronic energy, and free energy at 200, 300 and 400 °C with each gas at 1 bar, in eV": {"rev-vdW-DF2": [-14.79, -10.08, -9.65, -9.15], "r²SCAN+rVV10": [-16.59, -11.88, -11.45, -10.95], "optB88-vdW": [-14.78, -10.07, -9.64, -9.14], "RPBE": [-16.85, -12.14, -11.71, -11.22]}, "agreement": "The functionals agree on the sign at 300 °C, where they differ by up to 2.07 eV, or 20% of its mean size.", "by_other_methods": {"about": "Enthalpy at 298 K, partly from measurement. The gases and the solid's free atoms are in each method, in Gaussians, with rev-vdW-DF2's vibrations. The atoms condense by their elements' measured enthalpies of sublimation (CRC Handbook, 2000), and a compound forms from its elements in rev-vdW-DF2. It has no spin–orbit coupling, whose lowering of a heavy atom would put deposition further downhill. No rate or simulation uses it. Against the tabulated enthalpies of 12 reductions of gaseous halides and oxides by H₂, the mean absolute error was 0.46 eV (20% of the mean size) in ωB97M-V, 0.55 (23%) in ωB97M(2) and 0.35 (15%) in CCSD(T). So ωB97M-V missed our pass mark (0.5 eV and 15%). On the 26 reactions by which the slabs' methods were checked, the mean absolute error was 0.72 eV (21% of the mean size) in ωB97M-V, 0.85 (25%) in ωB97M(2) and 0.32 (9.4%) in CCSD(T). On the 3 that burn ligands, the mean absolute error was 1.68 eV (2.7% of the mean size) in ωB97M-V, 1.68 (2.7%) in ωB97M(2) and 0.32 (2.1%) in CCSD(T) (on the 1 that gave a value). No scored case had Rh or Ir.", "enthalpy_at_25_°C_eV": {"CCSD(T)": -12.64, "ωB97M-V": -13.34, "ωB97M(2)": -12.47}}}, "doses": [{"dose": "Ir(MeCp)(cod)", "sum": "Ir(MeCp)(cod)(g) + C* → Ir(s) + CCHCHCHC* + 5/2 CCHCHC* + 11/2 H2(g)", "steps": [{"step": "Ir(MeCp)(cod)(g) → Ir(MeCp)(cod)*", "rev-vdW-DF2": [-1.29, 0.0, 3.6, 3.6, 3.5], "r²SCAN+rVV10": [-1.65, 0.0, 3.6, 3.6, 3.5], "optB88-vdW": [-1.37, 0.0, 3.6, 3.6, 3.5], "RPBE": [0.44, 0.44, -6.0, -5.1, -4.5]}, {"step": "Ir(MeCp)(cod)* → Ir(cyclo[CCH2CH2CHCHCH2CH2CH])(MeCp)* + H*", "note": "Its lowest proposed path had no saddle. Any further barrier is the height of a pose on that path over the lowest one.", "rev-vdW-DF2": [-2.64, 10.0, 10.4, 10.7], "r²SCAN+rVV10": [-3.0, 0.13, 12.0, 12.0, 12.1], "optB88-vdW": [-2.48, 0.55, 7.5, 8.3, 8.9], "RPBE": [-1.18, 1.57, -3.4, -0.6, 1.3], "log10_prefactor": 13.1}, {"step": "Ir(cyclo[CCH2CH2CHCHCH2CH2CH])(MeCp)* → Ir(MeCp)* + cyclo[CCH2CH2CHCHCH2CH2CH]*", "note": "Its top isn't a converged saddle, but is held where a learned potential's was.", "rev-vdW-DF2": [0.08, 1.78, -4.5, -1.2, 1.1], "r²SCAN+rVV10": [0.06, 1.84, -5.1, -1.7, 0.7], "optB88-vdW": [0.09, 1.72, -3.8, -0.7, 1.6], "RPBE": [-0.41, 1.53, -1.9, 0.9, 2.9], "log10_prefactor": 14.4}, {"step": "cyclo[CCH2CH2CHCHCH2CH2CH]* → cyclo[CCH2CH2CHCCH2CH2CH]* + H*", "rev-vdW-DF2": [-0.47, 0.14, 12.6, 12.7, 12.7], "r²SCAN+rVV10": [-0.57, 0.07, 13.0, 13.1, 13.1], "optB88-vdW": [-0.37, 0.25, 11.4, 11.7, 11.8], "RPBE": [-0.28, 0.3, 10.9, 11.2, 11.5], "bonds_at_the_saddle": "C–H 1.40 Å", "log10_prefactor": 13.9}, {"step": "cyclo[CCH2CH2CHCCH2CH2CH]* → cyclo[CCH2CH2CHCCHCH2CH]* + H*", "rev-vdW-DF2": [-0.38, 0.32, 10.5, 11.0, 11.3], "r²SCAN+rVV10": [-0.43, 0.3, 10.7, 11.1, 11.4], "optB88-vdW": [-0.33, 0.41, 9.6, 10.2, 10.7], "RPBE": [-0.3, 0.4, 9.7, 10.3, 10.7], "bonds_at_the_saddle": "C–H 1.51 Å", "log10_prefactor": 13.8}, {"step": "cyclo[CCH2CH2CHCCHCH2CH]* → cyclo[CCCH2CH2CCHCH2CH]* + H*", "rev-vdW-DF2": [-0.29, 0.32, 10.6, 11.1, 11.4], "r²SCAN+rVV10": [-0.42, 0.21, 11.7, 12.0, 12.2], "optB88-vdW": [-0.24, 0.41, 9.7, 10.3, 10.8], "RPBE": [-0.27, 0.36, 10.2, 10.8, 11.2], "bonds_at_the_saddle": "C–H 1.46 Å", "log10_prefactor": 13.9}, {"step": "cyclo[CCCH2CH2CCHCH2CH]* → cyclo[CCCH2CH2CCCH2CH]* + H*", "rev-vdW-DF2": [-0.07, 0.69, 6.9, 8.0, 8.8], "r²SCAN+rVV10": [-0.18, 0.62, 7.6, 8.6, 9.3], "optB88-vdW": [-0.02, 0.77, 6.0, 7.3, 8.2], "RPBE": [-0.04, 0.74, 6.3, 7.5, 8.4], "bonds_at_the_saddle": "C–H 1.39 Å", "log10_prefactor": 14.0}, {"step": "cyclo[CCCH2CH2CCCH2CH]* → CCH2CH2CCCH2CHC*", "rev-vdW-DF2": [-0.8, 1.03, 2.8, 4.6, 5.9], "r²SCAN+rVV10": [-0.93, 1.01, 2.9, 4.7, 6.0], "optB88-vdW": [-0.78, 1.07, 2.3, 4.3, 5.6], "RPBE": [-0.93, 1.03, 2.8, 4.6, 5.9], "bonds_at_the_saddle": "C–C 1.93 Å", "log10_prefactor": 13.6}, {"step": "CCH2CH2CCCH2CHC* → CCH2CH2CCCHCHC* + H*", "rev-vdW-DF2": [0.07, 1.09, 3.6, 5.4, 6.6], "r²SCAN+rVV10": [0.11, 1.2, 2.4, 4.3, 5.7], "optB88-vdW": [0.02, 1.11, 3.4, 5.1, 6.4], "RPBE": [0.02, 1.12, 3.2, 5.0, 6.3], "bonds_at_the_saddle": "C–H 1.46 Å", "log10_prefactor": 14.9}, {"step": "CCH2CH2CCCHCHC* → CCH2CH2C* + CCHCHC*", "rev-vdW-DF2": [-0.35, 1.54, -2.4, 0.3, 2.3], "r²SCAN+rVV10": [-0.51, 1.61, -3.2, -0.3, 1.7], "optB88-vdW": [-0.17, 1.6, -3.1, -0.3, 1.8], "RPBE": [-0.23, 1.59, -3.0, -0.1, 1.9], "bonds_at_the_saddle": "C–C 1.94 Å", "log10_prefactor": 13.9}, {"step": "Ir(MeCp)* → Ir(cyclo[C(CH2)CHCHCHCH])* + H*", "rev-vdW-DF2": [0.12, 0.96, 3.4, 4.9, 6.0], "r²SCAN+rVV10": [0.01, 1.03, 2.7, 4.4, 5.5], "optB88-vdW": [0.18, 0.98, 3.2, 4.8, 5.9], "RPBE": [0.49, 1.1, 1.9, 3.7, 5.0], "bonds_at_the_saddle": "C–H 1.94 Å", "log10_prefactor": 13.4}, {"step": "Ir(cyclo[C(CH2)CHCHCHCH])* → Ir* + cyclo[C(CH2)CHCHCHCH]*", "rev-vdW-DF2": [0.07, 1.01, 1.9, 3.5, 4.7], "r²SCAN+rVV10": [0.05, 1.06, 1.4, 3.1, 4.4], "optB88-vdW": [0.14, 1.14, 0.5, 2.4, 3.8], "RPBE": [0.63, 1.66, -5.0, -2.1, -0.1], "bonds_at_the_saddle": "Ir–C 2.20 Å", "log10_prefactor": 12.5}, {"step": "cyclo[C(CH2)CHCHCHCH]* → cyclo[C(CH)CHCHCHCH]* + H*", "rev-vdW-DF2": [0.59, 1.1, 2.6, 4.4, 5.7], "r²SCAN+rVV10": [0.54, 1.11, 2.6, 4.4, 5.7], "optB88-vdW": [0.68, 1.21, 1.4, 3.4, 4.9], "RPBE": [0.67, 1.19, 1.7, 3.7, 5.1], "bonds_at_the_saddle": "C–H 1.51 Å", "log10_prefactor": 14.1}, {"step": "cyclo[C(CH)CHCHCHCH]* → cyclo[C(C)CHCHCHCH]* + H*", "rev-vdW-DF2": [0.02, 0.63, 7.7, 8.7, 9.4], "r²SCAN+rVV10": [-0.04, 0.61, 8.0, 8.9, 9.6], "optB88-vdW": [0.08, 0.71, 6.9, 8.0, 8.8], "RPBE": [0.07, 0.69, 7.1, 8.2, 9.0], "bonds_at_the_saddle": "C–H 1.49 Å", "log10_prefactor": 14.3}, {"step": "cyclo[C(C)CHCHCHCH]* → cyclo[C(C)CCHCHCH]* + H*", "rev-vdW-DF2": [0.34, 0.98, 4.6, 6.3, 7.4], "r²SCAN+rVV10": [0.34, 1.02, 4.2, 5.9, 7.1], "optB88-vdW": [0.28, 0.96, 4.9, 6.5, 7.6], "RPBE": [0.17, 0.84, 6.1, 7.5, 8.5], "bonds_at_the_saddle": "C–H 1.47 Å", "log10_prefactor": 14.9}, {"step": "cyclo[C(C)CCHCHCH]* → CCHCHCHCC*", "rev-vdW-DF2": [-0.29, 0.95, 4.1, 5.8, 7.0], "r²SCAN+rVV10": [-0.3, 1.03, 3.2, 5.1, 6.4], "optB88-vdW": [-0.37, 0.93, 4.3, 6.0, 7.2], "RPBE": [-0.51, 0.8, 5.7, 7.1, 8.2], "bonds_at_the_saddle": "C–C 1.96 Å", "log10_prefactor": 14.2}, {"step": "CCHCHCHCC* → CCHCHCHC* + C*", "rev-vdW-DF2": [-0.56, 0.9, 4.0, 5.6, 6.7], "r²SCAN+rVV10": [-0.75, 0.92, 3.8, 5.4, 6.6], "optB88-vdW": [-0.4, 1.0, 3.0, 4.8, 6.0], "RPBE": [-0.23, 1.04, 2.5, 4.4, 5.7], "bonds_at_the_saddle": "C–C 1.92 Å", "log10_prefactor": 13.5}, {"step": "CCH2CH2C* → CCH2CHC* + H*", "rev-vdW-DF2": [0.28, 0.99, 3.7, 5.4, 6.5], "r²SCAN+rVV10": [0.16, 0.93, 4.4, 5.9, 6.9], "optB88-vdW": [0.35, 1.08, 2.8, 4.6, 5.9], "RPBE": [0.43, 1.15, 2.1, 4.0, 5.3], "bonds_at_the_saddle": "C–H 1.63 Å", "log10_prefactor": 14.1}, {"step": "CCH2CHC* → CCHCHC* + H*", "rev-vdW-DF2": [-0.14, 0.8, 5.8, 7.1, 8.0], "r²SCAN+rVV10": [-0.23, 0.75, 6.4, 7.6, 8.4], "optB88-vdW": [-0.08, 0.9, 4.8, 6.2, 7.3], "RPBE": [-0.02, 0.93, 4.5, 6.0, 7.0], "bonds_at_the_saddle": "C–H 1.47 Å", "log10_prefactor": 14.1}, {"step": "C* + H* → CH*", "rev-vdW-DF2": [-0.47, 0.63, 6.5, 7.6, 8.4], "r²SCAN+rVV10": [-0.37, 0.68, 6.0, 7.2, 8.1], "optB88-vdW": [-0.5, 0.66, 6.2, 7.3, 8.2], "RPBE": [-0.54, 0.62, 6.6, 7.7, 8.5], "bonds_at_the_saddle": "C–H 1.53 Å", "log10_prefactor": 13.2}, {"step": "CH* + C* → CHC*", "times": "1/2", "rev-vdW-DF2": [0.72, 1.44, -2.3, 0.4, 2.3], "r²SCAN+rVV10": [0.79, 1.53, -3.2, -0.4, 1.6], "optB88-vdW": [0.68, 1.41, -2.0, 0.6, 2.5], "RPBE": [0.65, 1.41, -2.0, 0.7, 2.5], "bonds_at_the_saddle": "C–C 2.29 Å", "log10_prefactor": 13.0}, {"step": "CHC* + CH* → CHCHC*", "times": "1/2", "rev-vdW-DF2": [0.0, 1.27, -0.5, 1.8, 3.4], "r²SCAN+rVV10": [0.08, 1.4, -1.9, 0.7, 2.5], "optB88-vdW": [-0.05, 1.25, -0.3, 2.0, 3.6], "RPBE": [-0.01, 1.27, -0.6, 1.8, 3.4], "bonds_at_the_saddle": "C–C 2.00 Å", "log10_prefactor": 13.0}, {"step": "CHCHC* + C* → CCHCHC*", "times": "1/2", "rev-vdW-DF2": [-0.53, 1.12, 1.2, 3.2, 4.7], "r²SCAN+rVV10": [-0.42, 1.27, -0.4, 1.9, 3.6], "optB88-vdW": [-0.54, 1.12, 1.2, 3.3, 4.7], "RPBE": [-0.57, 1.12, 1.2, 3.3, 4.7], "bonds_at_the_saddle": "C–C 2.13 Å", "log10_prefactor": 13.1}, {"step": "2 H* → H2*", "times": "11/2", "rev-vdW-DF2": [0.96, 1.01, 4.0, 6.0, 7.3], "r²SCAN+rVV10": [1.18, 1.19, 2.2, 4.4, 6.0], "optB88-vdW": [0.88, 0.95, 4.7, 6.5, 7.8], "RPBE": [0.77, 0.93, 4.9, 6.7, 7.9], "bonds_at_the_saddle": "H–H 0.76 Å", "log10_prefactor": 14.9}, {"step": "H2* → H2(g)", "times": "11/2", "rev-vdW-DF2": [0.05, 0.05, 11.1, 11.0, 11.0], "r²SCAN+rVV10": [0.06, 0.06, 11.0, 10.9, 10.9], "optB88-vdW": [0.06, 0.06, 11.0, 10.9, 10.9], "RPBE": [-0.02, 0.0, 11.8, 11.6, 11.5], "log10_prefactor": 11.4}, {"step": "Ir* → Ir(s)", "reaction_energy_eV": {"rev-vdW-DF2": -1.83, "r²SCAN+rVV10": -1.93, "optB88-vdW": -1.73, "RPBE": -1.72}}]}, {"dose": "H2", "sum": "CCHCHCHC* + 5/2 CCHCHC* + 24 H2(g) → 14 CH4(g) + C*", "steps": [{"step": "CCHCHCHC* → CHCHCHC* + C*", "rev-vdW-DF2": [0.59, 1.66, -4.9, -1.9, 0.2], "r²SCAN+rVV10": [0.45, 1.64, -4.8, -1.8, 0.3], "optB88-vdW": [0.71, 1.67, -5.1, -2.1, 0.1], "RPBE": [0.73, 1.72, -5.6, -2.5, -0.3], "bonds_at_the_saddle": "C–C 2.58 Å", "log10_prefactor": 12.6}, {"step": "H2(g) → H2*", "times": "24", "rev-vdW-DF2": [-0.05, 0.0, 5.8, 5.7, 5.7], "r²SCAN+rVV10": [-0.06, 0.0, 5.8, 5.7, 5.7], "optB88-vdW": [-0.06, 0.0, 5.8, 5.7, 5.7], "RPBE": [0.02, 0.02, 5.8, 5.7, 5.7]}, {"step": "H2* → 2 H*", "times": "24", "rev-vdW-DF2": [-0.96, 0.06, 10.7, 10.8, 10.9], "r²SCAN+rVV10": [-1.18, 0.0, 11.3, 11.3, 11.3], "optB88-vdW": [-0.88, 0.07, 10.6, 10.7, 10.8], "RPBE": [-0.77, 0.16, 9.6, 9.9, 10.1], "bonds_at_the_saddle": "H–H 0.76 Å", "log10_prefactor": 11.3}, {"step": "CCHCHC* + H* → CHCHCHC*", "times": "5/2", "rev-vdW-DF2": [0.28, 0.6, 6.7, 7.8, 8.5], "r²SCAN+rVV10": [0.36, 0.63, 6.4, 7.5, 8.3], "optB88-vdW": [0.21, 0.64, 6.3, 7.4, 8.2], "RPBE": [0.22, 0.61, 6.5, 7.7, 8.4], "bonds_at_the_saddle": "C–H 1.46 Å", "log10_prefactor": 13.0}, {"step": "CHCHCHC* → CHCHC* + CH*", "times": "7/2", "rev-vdW-DF2": [-0.22, 0.89, 4.4, 6.0, 7.1], "r²SCAN+rVV10": [-0.3, 0.92, 4.0, 5.7, 6.8], "optB88-vdW": [-0.18, 0.94, 3.8, 5.5, 6.7], "RPBE": [-0.19, 0.93, 3.9, 5.6, 6.7], "bonds_at_the_saddle": "C–C 1.95 Å", "log10_prefactor": 13.7}, {"step": "CHCHC* → CHC* + CH*", "times": "7/2", "rev-vdW-DF2": [0.0, 1.27, 0.6, 2.9, 4.5], "r²SCAN+rVV10": [-0.08, 1.32, 0.2, 2.5, 4.1], "optB88-vdW": [0.05, 1.3, 0.4, 2.7, 4.3], "RPBE": [0.01, 1.29, 0.5, 2.8, 4.4], "bonds_at_the_saddle": "C–C 2.00 Å", "log10_prefactor": 14.1}, {"step": "CHC* + H* → C2H2*", "times": "7/2", "rev-vdW-DF2": [-0.56, 0.78, 5.0, 6.4, 7.4], "r²SCAN+rVV10": [-0.46, 0.82, 4.5, 6.0, 7.1], "optB88-vdW": [-0.61, 0.83, 4.4, 5.9, 7.0], "RPBE": [-0.61, 0.81, 4.7, 6.1, 7.1], "bonds_at_the_saddle": "C–H 1.48 Å", "log10_prefactor": 13.2}, {"step": "C2H2* → 2 CH*", "times": "7/2", "rev-vdW-DF2": [-0.63, 0.63, 6.7, 7.7, 8.5], "r²SCAN+rVV10": [-0.71, 0.61, 6.9, 7.9, 8.7], "optB88-vdW": [-0.56, 0.67, 6.2, 7.4, 8.2], "RPBE": [-0.58, 0.66, 6.4, 7.5, 8.3], "bonds_at_the_saddle": "C–C 2.33 Å", "log10_prefactor": 13.3}, {"step": "CH* + H* → CH2*", "times": "14", "rev-vdW-DF2": [0.74, 0.82, 3.5, 5.1, 6.3], "r²SCAN+rVV10": [0.85, 0.91, 2.5, 4.3, 5.6], "optB88-vdW": [0.67, 0.78, 3.9, 5.5, 6.5], "RPBE": [0.67, 0.77, 4.0, 5.5, 6.6], "bonds_at_the_saddle": "C–H 1.13 Å", "log10_prefactor": 12.3}, {"step": "CH2* + H* → CH3*", "times": "14", "rev-vdW-DF2": [0.09, 0.4, 8.4, 9.2, 9.7], "r²SCAN+rVV10": [0.17, 0.41, 8.4, 9.1, 9.7], "optB88-vdW": [0.0, 0.43, 8.1, 8.9, 9.5], "RPBE": [-0.06, 0.39, 8.6, 9.3, 9.8], "bonds_at_the_saddle": "C–H 1.51 Å", "log10_prefactor": 12.7}, {"step": "CH3* + H* → CH4*", "times": "14", "rev-vdW-DF2": [0.13, 0.71, 5.5, 6.8, 7.7], "r²SCAN+rVV10": [0.25, 0.75, 5.1, 6.5, 7.4], "optB88-vdW": [0.08, 0.77, 4.9, 6.3, 7.3], "RPBE": [-0.22, 0.69, 5.7, 7.0, 7.9], "bonds_at_the_saddle": "C–H 1.51 Å", "log10_prefactor": 13.0}, {"step": "CH4* → CH4(g)", "times": "14", "rev-vdW-DF2": [0.14, 0.14, 11.4, 11.5, 11.5], "r²SCAN+rVV10": [0.19, 0.19, 10.9, 11.0, 11.1], "optB88-vdW": [0.18, 0.18, 11.0, 11.1, 11.2], "RPBE": [-0.09, 0.0, 13.0, 13.1, 13.1], "log10_prefactor": 12.7}]}]}, "competing_reactions": {"fastest_steps_of_each_reactant_and_ligand": {"Ir(MeCp)(cod)*": [{"step": "Ir(MeCp)(cod)* → Ir(cyclo[CCH2CH2CHCHCH2CH2CH])(MeCp)* + H*", "values": "as above"}, {"step": "Ir(MeCp)(cod)* → Ir(cyclo[C(CH2)CHCHCHCH])(cod)* + H*", "rev-vdW-DF2": [-2.85, 0.61, 6.8, 7.9, 8.7], "r²SCAN+rVV10": [-3.22, 0.57, 7.2, 8.2, 8.9], "optB88-vdW": [-2.68, 0.7, 5.8, 7.1, 8.0], "RPBE": [-1.47, 0.61, 6.7, 7.9, 8.6], "bonds_at_the_saddle": "C–H 1.43 Å", "log10_prefactor": 13.2}, {"step": "Ir(MeCp)(cod)* → Ir(MeCp)(cod)(g)", "rev-vdW-DF2": [1.29, 1.29, 4.1, 6.5, 8.2], "r²SCAN+rVV10": [1.65, 1.65, 0.3, 3.4, 5.6], "optB88-vdW": [1.37, 1.37, 3.3, 5.9, 7.6], "RPBE": [-0.44, 0.0, 13.0, 13.1, 13.1], "log10_prefactor": 17.9}], "H2*": [{"step": "H2* → H2(g)", "values": "as above"}, {"step": "H2* → 2 H*", "values": "as above"}], "(MeCp)*": [{"step": "(MeCp)* → cyclo[C(CH2)CHCHCHCH]* + H*", "rev-vdW-DF2": [-0.49, 0.51, 9.1, 9.9, 10.4], "r²SCAN+rVV10": [-0.62, 0.43, 9.9, 10.5, 11.0], "optB88-vdW": [-0.43, 0.61, 8.0, 9.0, 9.6], "RPBE": [-0.32, 0.66, 7.5, 8.5, 9.3], "bonds_at_the_saddle": "C–H 1.38 Å", "log10_prefactor": 14.3}], "cod*": [{"step": "cod* → cyclo[CCH2CH2CHCHCH2CH2CH]* + H*", "rev-vdW-DF2": [-0.43, 0.13, 12.6, 12.6, 12.6], "r²SCAN+rVV10": [-0.46, 0.09, 13.0, 12.9, 12.9], "optB88-vdW": [-0.35, 0.25, 11.3, 11.5, 11.7], "RPBE": [-0.35, 0.22, 11.5, 11.8, 11.9], "bonds_at_the_saddle": "C–H 1.46 Å", "log10_prefactor": 13.7}, {"step": "cod* → cod(g)", "rev-vdW-DF2": [2.07, 2.07, -2.9, 0.9, 3.6], "r²SCAN+rVV10": [2.54, 2.54, -7.9, -3.2, 0.1], "optB88-vdW": [1.95, 1.95, -1.6, 2.0, 4.5], "RPBE": [-0.05, 0.0, 13.0, 13.1, 13.1], "log10_prefactor": 19.2}]}, "the_precursor_alone": {"about": "One dose and purge of the precursor on the clean face at 400 °C, in rev-vdW-DF2's simulation.", "gases_given_off_less_taken_up_per_nm2": {"H2(g)": 7.5, "Ir(MeCp)(cod)(g)": -1.3, "cyclo[C(CH2)CHCHCHCH](g)": 0.049}, "left_on_each_nm2": {"CCHCHC*": 2.9, "CCHCHCHC*": 1.3}, "one_of_its_routes": "Ir(MeCp)(cod)(g) → Ir(s) + CCHCHCHC* + 9/4 CCHCHC* + 23/4 H2(g)", "steps": [{"step": "Ir(MeCp)(cod)(g) → Ir(MeCp)(cod)*", "values": "as above"}, {"step": "Ir(MeCp)(cod)* → Ir(cyclo[CCH2CH2CHCHCH2CH2CH])(MeCp)* + H*", "values": "as above"}, {"step": "Ir(cyclo[CCH2CH2CHCHCH2CH2CH])(MeCp)* → Ir(MeCp)* + cyclo[CCH2CH2CHCHCH2CH2CH]*", "values": "as above"}, {"step": "cyclo[CCH2CH2CHCHCH2CH2CH]* → cyclo[CCH2CH2CHCCH2CH2CH]* + H*", "values": "as above"}, {"step": "cyclo[CCH2CH2CHCCH2CH2CH]* → cyclo[CCH2CH2CHCCHCH2CH]* + H*", "values": "as above"}, {"step": "cyclo[CCH2CH2CHCCHCH2CH]* → cyclo[CCCH2CH2CCHCH2CH]* + H*", "values": "as above"}, {"step": "cyclo[CCCH2CH2CCHCH2CH]* → cyclo[CCCH2CH2CCCH2CH]* + H*", "values": "as above"}, {"step": "cyclo[CCCH2CH2CCCH2CH]* → CCH2CH2CCCH2CHC*", "values": "as above"}, {"step": "CCH2CH2CCCH2CHC* → CCH2CH2CCCHCHC* + H*", "values": "as above"}, {"step": "CCH2CH2CCCHCHC* → CCH2CH2C* + CCHCHC*", "values": "as above"}, {"step": "Ir(MeCp)* → Ir(cyclo[C(CH2)CHCHCHCH])* + H*", "values": "as above"}, {"step": "Ir(cyclo[C(CH2)CHCHCHCH])* → Ir* + cyclo[C(CH2)CHCHCHCH]*", "values": "as above"}, {"step": "cyclo[C(CH2)CHCHCHCH]* → cyclo[C(CH)CHCHCHCH]* + H*", "values": "as above"}, {"step": "cyclo[C(CH)CHCHCHCH]* → cyclo[C(C)CHCHCHCH]* + H*", "values": "as above"}, {"step": "cyclo[C(C)CHCHCHCH]* → cyclo[C(C)CCHCHCH]* + H*", "values": "as above"}, {"step": "cyclo[C(C)CCHCHCH]* → CCHCHCHCC*", "values": "as above"}, {"step": "CCHCHCHCC* → CCHCHCHC* + C*", "values": "as above"}, {"step": "CCH2CH2C* → CCH2CHC* + H*", "values": "as above"}, {"step": "CCH2CHC* → CCHCHC* + H*", "values": "as above"}, {"step": "C* + H* → CH*", "times": "1/2", "values": "as above"}, {"step": "CH* + C* → CHC*", "times": "1/4", "values": "as above"}, {"step": "CHC* + CH* → CHCHC*", "times": "1/4", "values": "as above"}, {"step": "CHCHC* + C* → CCHCHC*", "times": "1/4", "values": "as above"}, {"step": "2 H* → H2*", "times": "23/4", "values": "as above"}, {"step": "H2* → H2(g)", "times": "23/4", "values": "as above"}, {"step": "Ir* → Ir(s)", "values": "as above"}]}, "by_thermodynamics": {"about": "Each reactant's most favourable overall reaction by itself or with the film, whatever its rate, among the calculated solids and this network's gases, by rev-vdW-DF2's free energy at 300 °C.", "Ir(MeCp)(cod)": {"reaction": "Ir(MeCp)(cod)(g) → Ir(s) + 37/4 C(s) + 19/4 CH4(g)", "electronic energy, and free energy at 200, 300 and 400 °C with each gas at 1 bar, in eV": {"rev-vdW-DF2": [-5.68, -8.34, -8.84, -9.31], "r²SCAN+rVV10": [-5.86, -8.53, -9.02, -9.5], "optB88-vdW": [-5.87, -8.53, -9.03, -9.5], "RPBE": [-5.0, -7.67, -8.16, -8.64]}, "agreement": "The functionals agree on the sign at 300 °C, where they differ by up to 0.87 eV, or 10% of its mean size."}, "H2": "none"}, "decomposition_in_the_gas": {"method": "Single points in Gaussian bases in our DFT code, on PBE0-D3(BJ) structures, for the single steps that a search with the learned potential OrbMol-v2 found likeliest. Saddles have transition-state theory's rates, and bonds that break without one a ceiling, from rejoining at every collision. The rates are for 10 Pa of the vapour in 100 Pa of N2, and are forward ones alone, so less is lost where the products rejoin. Surfaces, chains and routes of several steps aren't counted, and can be far faster. Against 5 measured rates of silanes' and aluminium alkyls' eliminations at high pressure, the rates were off by a mean factor of 18.1 in ωB97M-V, 19.8 in PBE0-D3(BJ) and 86.0 in r²SCAN-D4. As free-energy barriers, in ωB97M-V, 8 differences between them of over 0.2 eV (0.68 on average) were 29% off, and 100% had the right sign. So ωB97M-V missed our pass mark (tenfold, with differences under 50% off and 85% right in sign). No transition metal's rate was checked, nor the slowing at low pressure. These rates aren't in the simulation.", "Ir(MeCp)(cod)": {"fastest_at_400_°C": "Ir(MeCp)(cod) → Ir(cyclo[CH2CH2CHCHCH2CHCHCH])(MeCp) + H", "doubts": ["A cyclic diene can pass its hydrogens to the metal and on to another ligand, or lose them as H2, in several steps, which the total lacks."], "log10 of a ceiling on the calculated channels' forward rate per second at 200, 300 and 400 °C": {"ωB97M-V": [-23.8, -17.2, -12.4], "PBE0-D3(BJ)": [-21.4, -15.3, -10.9], "r²SCAN-D4": [-20.0, -14.2, -10.0], "ωB97M(2)": [-23.6, -16.8, -12.2]}}, "H2": {"fastest_at_400_°C": "H2 → 2 H", "log10 of a ceiling on the calculated channels' forward rate per second at 200, 300 and 400 °C": {"ωB97M-V": [-39.8, -31.6, -25.8], "PBE0-D3(BJ)": [-38.0, -30.1, -24.5], "r²SCAN-D4": [-39.4, -31.3, -25.6], "ωB97M(2)": [-39.8, -31.6, -25.8], "CCSD(T)": [-40.2, -31.9, -26.1]}}}}, "simulated_growth": {"about": "Simulated every 25 °C. Growth is the metal's atoms a nm² in the last cycle, and counts from 0.15. It's unlimited, as in chemical vapour deposition, if it's over 30 or if a dose of the precursor by itself still deposits over a quarter as much after 200 to 1,900 s of it, on the shared steps, which lack any traps or routes that this cycle's add. That deposit may then still be changing, by tenfold or more. What one reactant deposits otherwise is named at about that share, and etching is a net loss of the metal. Such rates assume an endless supply of gas. Self-limited growth needn't be saturated, since the cycle may clear the residues that stop a reactant by itself. A window is where growth is self-limited, the metal's share of the deposit is within 9 at.% of the film's, the precursor doesn't go on depositing with its residues, and no foreign solid is named. One is named only if it's favoured at the end of every dose (in unlimited growth, of the precursor's), among the elements and the incomplete set of compounds, nearly all binary, that were calculated. The face also has to hold over one atom a nm² of each of its foreign elements, even if only in whole ligands, so a solid may be favoured within a window too. Of several, the one that gains most for each of its atoms is named, though another may be more stable. Where the cycles swing, and no solid passes that test in all of them, one that passes it in over half of them is named. Wherever growth passed those tests as self-limited, up to five cycles were also run with the precursor's dose 100 times as long, and likewise with that of any co-reactant with Al or Zn. The precursor's part of a deposit is its metal, and that co-reactant's is all the rest. Unless that part was then under 4.5 atoms a nm², or under 7.5 times the usual growth, whole runs followed with the dose 10 and 100 times as long, and one that swings gives its mean. A rise from one length to the next is steep if each usual dose's length adds over 0.15 atoms a nm², and over a quarter of the usual growth. Growth doesn't count as self-limited where that part passes 45 atoms a nm² (80 for the precursor on a metal, with a co-reactant of Si or B, or with one of Al or Zn where the precursor alone deposits under 0.15) with or after a steep rise, even if it then levels off. Where the hundredfold dose gave under 45, but over 13.5 and over 22.5 times the usual growth, a dose 1,000 times as long was run too, which counts only if its own rise is steep. All those runs start from the clean face, which a longer dose can poison sooner, so a rise can be missed. The amounts are given up to 400 °C, and not for the further runs. All four functionals put every checked deposition from a halide, a carbonyl or RuO4 too far uphill, by about half of its enthalpy's mean size, so a lack of growth, or etching, may be false even where they agree.", "doubt": "The precursor's carbon has no sink in the model's main runs, so any that stays shuts the face, and limits the growth by assumption. A lack of deposition by the precursor alone, or a window's upper end, is therefore no sign that it's stable. In the other limit, if its carbon can also become graphite with no barrier, which may be too easy, the precursor alone first goes on depositing at 400 °C in rev-vdW-DF2. Only bare C atoms and chains become graphite, so any other fragments can jam the face, and delay that by over 100 K.", "rev-vdW-DF2": {"outcomes": {"50 °C": "no growth of Ir", "75 °C": "no growth of Ir, with solid C favoured", "100 to 225 °C": "no growth of Ir", "250 to 350 °C": "no growth of Ir, with solid C favoured", "375 to 650 °C": "self-limited growth, with solid C favoured"}, "°C": [100, 150, 200, 250, 300, 350, 400], "Ir in a cycle": [0, 0, 0, 0.012, 0, 0.067, 0.5], "Ir from the precursor alone, with no sink for its carbon": [0, 0, 0, 0.013, 0, 0, 0], "Ir from the precursor alone, if its residues can form solids, and its carbon graphite, with no barrier": [0, 0, 0, 0.013, 0, 0, 0.7], "still_changing_in_the_last_cycle": "300 to 325 °C", "C left in broken ligands by its first dose": [12, 12, 12, 12, 15, 18, 18], "at_350_°C_where_the_cycles_give_no_growth": {"left_on_each_nm2": {"CCHCHCHC*": 3.5, "C*": 0.25, "CCHCHC*": 0.21}, "most_limiting_step": "CH3* + H* → CH4*, in the dose and purge of H2. Its barrier on the bare face is 0.71 eV. Made ten times faster both ways, it raises the growth a few cycles later from 0.067 to 0.63, the most of 29 tried that pile up no residue. Over the last 20 of 200 more cycles the mean growth is 0.65 with that haste, and 0.067 without."}}, "r²SCAN+rVV10": {"outcomes": {"50 to 300 °C": "no growth of Ir", "325 to 650 °C": "self-limited growth"}, "°C": [100, 150, 200, 250, 300, 350, 400], "Ir in a cycle": [0, 0, 0, 0.011, 0, 0.61, 1.2], "Ir from the precursor alone, with no sink for its carbon": [0, 0, 0, 0, 0, 0, 0], "Ir from the precursor alone, if its residues can form solids, and its carbon graphite, with no barrier": [0, 0, 0, 0.005, 0, 0, 0.67], "still_changing_in_the_last_cycle": "275 °C", "earlier_cycles_that_did_grow_where_the_last_doesn't,_if_ten_or_more": {"300 °C": 10}, "where_the_layer_swings_from_cycle_to_cycle_so_that_the_last_ones'_mean_is_given": "250 °C", "C left in broken ligands by its first dose": [12, 12, 12, 12, 13, 18, 18], "at_300_°C_where_the_cycles_give_no_growth": {"left_on_each_nm2": {"CCHCHCHC*": 3.9}, "most_limiting_step": "None was confirmed. Making CHCHC* → CHC* + CH* ten times faster both ways raises the growth a few cycles later from 0.00049 to 0.00093, the most of 34 tried that pile up no residue, but that gain fades. Over the last 20 of 200 more cycles the mean growth is 3.7e-05 with that haste, and 4.1e-05 without. No other step was followed so long."}}, "optB88-vdW": {"outcomes": {"50 to 125 °C": "no growth of Ir, with solid C favoured", "150 to 200 °C": "no growth of Ir", "225 to 350 °C": "no growth of Ir, with solid C favoured", "375 to 625 °C": "self-limited growth, with solid C favoured", "650 °C": "self-limited growth"}, "°C": [100, 150, 200, 250, 300, 350, 400], "Ir in a cycle": [0, 0, 0, 0.013, 0.018, 0.14, 0.52], "Ir from the precursor alone, with no sink for its carbon": [0, 0, 0, 0.015, 0, 0, 0], "Ir from the precursor alone, if its residues can form solids, and its carbon graphite, with no barrier": [0, 0, 0, 0.017, 0, 0, 0], "still_changing_in_the_last_cycle": "275 °C", "C left in broken ligands by its first dose": [12, 12, 12, 13, 19, 20, 20], "at_350_°C_where_the_cycles_give_no_growth": {"left_on_each_nm2": {"CCHCHCHC*": 3.1, "C*": 0.69, "CCHCHC*": 0.055}, "most_limiting_step": "CH3* + H* → CH4*, in the dose and purge of H2. Its barrier on the bare face is 0.77 eV. Made ten times faster both ways, it raises the growth a few cycles later from 0.14 to 0.56, the most of 31 tried that pile up no residue. Over the last 20 of 200 more cycles the mean growth is 0.57 with that haste, and 0.14 without."}}, "RPBE": {"outcomes": {"50 to 650 °C": "no growth of Ir"}, "°C": [100, 150, 200, 250, 300, 350, 400], "Ir in a cycle": [0, 0, 0, 0, 0, 0, 0], "Ir from the precursor alone, with no sink for its carbon": [0, 0, 0, 0, 0, 0, 0], "Ir from the precursor alone, if its residues can form solids, and its carbon graphite, with no barrier": [0, 0, 0, 0, 0, 0, 0], "C left in broken ligands by its first dose": [0, 0, 0, 0, 0, 0, 0], "at_400_°C_where_the_cycles_give_no_growth": {"left_on_each_nm2": {}, "most_limiting_step": "Ir(MeCp)(cod)* → Ir(cyclo[C(CH2)CHCHCHCH])(cod)* + H*, in the dose and purge of Ir(MeCp)(cod). Its barrier on the bare face is 0.61 eV. Made ten times faster both ways, it raises the growth a few cycles later from 2.9e-08 to 2.9e-07, the most of 29 tried that pile up no residue. Over the last 20 of 200 more cycles the mean growth is 2.9e-07 with that haste, and 2.9e-08 without."}}, "rev-vdW-DF2, if every adsorbate crowds every other": {"50 °C": "no growth of Ir", "75 to 100 °C": "no growth of Ir, with solid C favoured", "125 to 175 °C": "no growth of Ir", "200 to 400 °C": "no growth of Ir, with solid C favoured", "425 to 650 °C": "self-limited growth, with solid C favoured"}}, "one_simulated_cycle": {"about": "Cycle 13 of rev-vdW-DF2's simulation at 400 °C, on each nm². Only the largest amounts are given.", "doses": [{"dose": "Ir(MeCp)(cod)", "gases_given_off_less_taken_up": {"H2(g)": 2.4, "Ir(MeCp)(cod)(g)": -0.5}, "left_after_its_purge": {"CCHCHC*": 2.1, "CCHCHCHC*": 2.0}}, {"dose": "H2", "gases_given_off_less_taken_up": {"H2(g)": -10, "CH4(g)": 5.8, "C2H4(g)": 0.56}, "left_after_its_purge": {"C*": 1.9, "CCHCHCHC*": 1.6, "CCHCHC*": 0.45}}]}, "simulated_window_up_to_400_°C": {"rev-vdW-DF2": "none", "r²SCAN+rVV10": "325 to 400 °C", "optB88-vdW": "none", "RPBE": "none", "agreement": "The functionals disagree on whether there is one.", "rev-vdW-DF2, if every adsorbate crowds every other": "none", "what the precursor's own deposition leaves of each window if its carbon can also become graphite with no barrier": {"r²SCAN+rVV10": "325 to 375 °C"}, "self-limited growth, without the window's other conditions": {"rev-vdW-DF2": "375 to 400 °C", "r²SCAN+rVV10": "325 to 400 °C", "optB88-vdW": "375 to 400 °C", "RPBE": "none"}}}